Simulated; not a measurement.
{"formula": "Sc3Mn7B2", "space_group": "R-3m", "property": "altermagnetism and spin splitting", "method": {"name": "r²SCAN", "program": "dft", "known_error": "Its classing of a given order agreed with a second analysis for all 137 antiferromagnets in our tests, so it is as sure as the calculated order and structure."}, "notes": ["The remaining notes are on the crystal's structure and ground state.", "r²SCAN can give a metal moments that are too large, or that the real one lacks, and can choose the wrong order.", "r²SCAN's large moments on Mn made several metals' volumes over 5% too large in our tests."], "caution": "The crystal's structure or ground state is in some doubt; see the notes after the results.", "values": {"is_altermagnet": false, "largest_spin_moment_within_a_sphere_μB": 3.36}, "structure": {"cell": {"a": 5.172, "c": 21.52}, "sites": [["Sc", "3a", 0, 0, 0], ["Sc", "6c", 0, 0, 0.141], ["Mn", "3b", 0, 0, 0.5], ["Mn", "18h", 0.1641, 0.8359, 0.2634], ["B", "6c", 0, 0, 0.3356]], "relaxed_in": "r²SCAN", "starting_structure": "a calculated one from the Alexandria database"}, "ground_state": {"method": "r²SCAN", "program": "dft", "energy_above_hull_meV_per_atom": 72, "magnetic_order": "antiferromagnetic"}, "notes_on_the_results": {"notes": ["In the calculated order, spins are opposed in 2/3 of the Mn2–Mn2 pairs at 2.55 Å and in all of the Mn1–Mn2 pairs at 2.58 Å. An element's sites are numbered as they come in the structure. The real crystal's pattern can be another.", "It isn't an altermagnet, since a translation takes one spin's atoms to the other's, which makes the two spins' bands the same at every k-point. None of the orders that were searched is one.", "The remaining notes are on the crystal's structure and ground state.", "In its magnetic order, a distortion strains the crystal by up to 0.9% and shifts atoms by up to 0.08 Å, which is averaged out in the structure that is given."]}}